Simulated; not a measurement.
{"formula": "GdRh3C", "space_group": "Pm-3m", "property": "relaxed structure and formation energy", "method": {"name": "r²SCAN", "program": "dft", "known_error": "On alloys and other crystals with few anions or none in our tests, it missed measured formation enthalpies by 0.05 eV per atom and volumes by 1.5% on average. Its competing phases and elements may have used one too. Put on one zero, their energies agreed within 0.13 meV per atom in nine of ten, but about one magnetic run in fifty ended in another state."}, "notes": ["A learned potential took the relaxation's first steps, and DFT finished it. No distortion of lower symmetry was looked for, except any that an order of spins or orbitals brings, so the crystal may be unstable against one.", "The hull is built from a list of measured and predicted phases of these elements, in the same method. Most of those were relaxed by a learned potential and then loosely by DFT, which in a few left the potential's cell as it was.", "In our tests the cohesive energies of 22 transition metals missed by 0.4 eV per atom on average, and a compound carries its elements' errors in proportion.", "The states at the Fermi level are averaged over about 0.1 eV.", "Our list of phases has no other structure of this formula, so none was compared.", "r²SCAN can choose the wrong magnetic order in a metal."], "caution": "Some of these results are doubtful; see the notes after them.", "values": {"formation_energy_eV_per_atom": -0.501, "energy_above_hull_meV_per_atom": 7, "cohesive_energy_eV_per_atom": 6.09, "band_gap_eV": 0.0, "states_at_fermi_level_per_eV_per_atom": 0.11, "unenhanced_sommerfeld_coefficient_mJ_per_K2_per_mol_of_atoms": 0.25, "density_g_per_cm3": 10.98, "volume_Å3_per_atom": 14.46, "magnetic_order": "antiferromagnetic", "kind_of_order_is_decided_in_this_method": false, "net_moment_μB_per_formula_unit": 0.0, "dimensions_of_bonding": 3, "is_polar": false, "nearest_neighbours_Å": {"Rh–C": 2.08, "Gd–Rh": 2.95}, "neighbours": {"Gd": "12 Rh at 2.95 Å [cuboctahedron]", "Rh": "2 C at 2.08 Å (180° apart), 4 Gd at 2.95 Å and 8 Rh at 2.95 Å", "C": "6 Rh at 2.08 Å [CRh₆ octahedron]"}, "lowest_mixture_of_other_formulas": [{"formula": "Gd2Rh6C", "space_group": "Fm-3m", "share_of_atoms": 0.9, "formation_energy_eV_per_atom": -0.564, "structure_is_by_analogy": true}, {"formula": "C", "share_of_atoms": 0.1}], "energy_above_that_mixture_meV_per_atom": 7}, "measured": ["The measured Weiss temperature is 3 K, from the magnetic susceptibility, on a polycrystal (Joshi et al., arXiv:0909.0460, 2009).", "The measured effective moment of the f ion is 7.9 μB, from a Curie–Weiss fit, on a polycrystal (Joshi et al., arXiv:0909.0460, 2009).", "Measured: band gap 0 eV (metallic, no gap).", "Measured: saturation moment per atom 1.402 μB (cubic perovskite, powder, in a saturating field, SQUID magnetometry).", "Measured: saturation moment per atom 1.368 μB (cubic perovskite, ceramic, 2 K, isothermal magnetisation)."], "structure": {"cell": {"a": 4.166}, "sites": [["Gd", "1a", 0, 0, 0], ["Rh", "3c", 0, 0.5, 0.5], ["C", "1b", 0.5, 0.5, 0.5]], "relaxed_in": "r²SCAN", "before_relaxation": {"source": "a calculated one from the Materials Project", "space_group": "Pm-3m", "cell": {"a": 4.17}, "sites": [["Gd", "1a", 0, 0, 0], ["Rh", "3c", 0, 0.5, 0.5], ["C", "1b", 0.5, 0.5, 0.5]]}}, "notes_on_the_results": {"notes": ["The formation energy is relative to ferromagnetic hcp Gd, fcc Rh and graphite.", "The relaxed crystal is itself among the listed phases, one from the Materials Project, and the Materials Project or the COD lists a sample in its space group.", "The magnetic order is undecided, since the lowest states are too close to rank with confidence.", "It has no gap, as the valence and conduction bands overlap, by at least 0.30 eV."]}, "run_times": {"relaxation_and_ground_state": ["r²SCAN single point, 9 runs (spin-polarised): from 6 s (5 atoms, 128 k-points) to 28 s (10 atoms, 432 k-points, light settings) on 4 vCPUs (AMD EPYC), summing to 2.2 min.", "r²SCAN relaxation (5 atoms, 500 k-points, spin-polarised, 4 steps): 11 s on 4 vCPUs (AMD EPYC).", "r²SCAN single point with band energies, 2 runs (10 atoms, 9×9×9 k-mesh, spin-polarised): 13 s (bands at 68 k-points) and 17 s (bands at 178 k-points) on 16 vCPUs (AMD EPYC).", "r²SCAN single point with band energies, 2 runs (10 atoms, 9×9×9 k-mesh, spin-polarised): 23 s (bands at 21 k-points) and 24 s (bands at 19 k-points) on 4 vCPUs (AMD EPYC).", "Together these used 21 vCPU-minutes."]}}